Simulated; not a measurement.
{"formula": "Sn2ClF3", "space_group": "P2_13", "property": "phonon spectrum", "method": {"name": "harmonic phonons by finite displacements in r²SCAN", "program": "The DFT code for the forces and phonopy 4.13 for the interpolation, with our own scripts for the force constants and sums", "known_error": "In our tests of r²SCAN on insulators without moments, the highest optical frequency at Γ, without any longitudinal shift, was typically 1.3% from the measured one (91 crystals) and the entropy at 298 K 1.2% (62), with nine in ten within about 6 and 4%, but one soft polar mode was 30% too low."}, "notes": ["The force constants are from frozen waves at 4 distinct wavevectors, on a superlattice that is at least 15 Å across.", "The LO–TO splitting is from Born charges and ε∞ found by perturbation theory with r²SCAN.", "The optical frequencies at Γ are without the shift of the longitudinal modes.", "The sums over the modes are given whether or not the crystal survives to each temperature, and leave out anharmonicity and thermal expansion.", "An instability between the calculated wavevectors could be missed, as could a weak one to a uniform strain.", "The Debye temperature is that of a Debye spectrum with the same mean frequency, and can lie far from the usual one, which rests on the sound waves.", "The dispersion's lines are in the reciprocal axes of the conventional cell, and run from Γ up to the wave that doubles the primitive cell. A point with * is interpolated, which is least sure for the lowest branches, and can make a real mode imaginary. At ζ = 0 the longitudinal modes have their shift for that direction.", "The values leave out spin–orbit coupling.", "The remaining notes are on the crystal's structure and ground state.", "The gap of a halide in r²SCAN is typically 25 to 35% too narrow, by our tests."], "caution": "The crystal's structure or ground state is in some doubt; see the notes after the results.", "structure": {"cell": {"a": 7.828}, "sites": [["Sn", "4a", 0.0994, 0.0994, 0.0994], ["Sn", "4a", 0.4328, 0.4328, 0.4328], ["Cl", "4a", 0.7608, 0.7608, 0.7608], ["F", "12b", 0.1168, 0.1243, 0.3687]], "relaxed_in": "r²SCAN", "starting_structure": "a measured one from the Crystallography Open Database"}, "values": {"has_imaginary_modes": false, "highest_frequency_cm-1": 461, "optical_frequencies_at_gamma_cm-1": [32, 32, 45, 45, 45, 56, 56, 56, 62, 69, 69, 69, 73, 73, 80, 80, 80, 86, 101, 101, 101, 103, 103, 105, 106, 106, 106, 120, 120, 120, 138, 138, 138, 149, 149, 149, 169, 169, 170, 170, 170, 209, 220, 220, 220, 269, 269, 271, 271, 271, 277, 277, 277, 296, 314, 314, 314, 346, 346, 347, 347, 347, 389, 389, 389, 427, 429, 429, 429], "highest_longitudinal_frequency_at_gamma_cm-1": 461, "frequencies_at_zone_boundary_cm-1": {"X": [26, 26, 29, 29, 39, 39, 48, 48, 55, 55, 62, 62, 67, 67, 75, 75, 79, 79, 87, 87, 90, 90, 95, 95, 106, 106, 110, 110, 114, 114, 118, 118, 129, 129, 142, 142, 149, 149, 160, 160, 170, 170, 175, 175, 217, 217, 221, 221, 270, 270, 271, 271, 275, 275, 277, 277, 306, 306, 321, 321, 345, 345, 347, 347, 374, 374, 405, 405, 428, 428, 446, 446], "M": [32, 32, 32, 32, 41, 41, 47, 47, 60, 60, 60, 60, 65, 65, 74, 74, 75, 75, 84, 84, 94, 94, 97, 97, 104, 104, 109, 109, 111, 111, 120, 120, 132, 132, 135, 135, 152, 152, 158, 158, 166, 166, 175, 175, 218, 218, 221, 221, 270, 270, 273, 273, 275, 275, 276, 276, 308, 308, 316, 316, 345, 345, 345, 345, 375, 375, 395, 395, 443, 443, 445, 445], "R": [33, 33, 33, 33, 38, 38, 38, 38, 67, 67, 67, 67, 69, 69, 69, 69, 74, 74, 74, 74, 94, 94, 94, 94, 109, 109, 109, 109, 116, 116, 116, 116, 135, 135, 135, 135, 154, 154, 154, 154, 165, 165, 165, 165, 221, 221, 221, 221, 270, 270, 270, 270, 277, 277, 277, 277, 311, 311, 311, 311, 345, 345, 345, 345, 381, 381, 381, 381, 451, 451, 451, 451]}, "dispersion_cm-1": {"(ζ, 0, 0)": {"ζ = 0": [0, 0, 0, 32, 32, 45, 45, 47, 55, 55, 62, 66, 69, 69, 71, 73, 73, 80, 80, 86, 99, 101, 101, 103, 103, 104, 105, 106, 106, 119, 120, 120, 130, 138, 138, 142, 149, 149, 155, 169, 169, 170, 170, 180, 209, 220, 220, 225, 269, 269, 271, 271, 272, 277, 277, 278, 296, 314, 314, 329, 346, 346, 347, 347, 369, 389, 389, 405, 427, 429, 429, 461], "ζ = 1/4*": [15, 16, 24, 31, 37, 41, 44, 48, 55, 58, 62, 62, 68, 70, 72, 74, 77, 79, 84, 88, 93, 95, 97, 100, 102, 105, 107, 111, 113, 115, 118, 121, 130, 132, 141, 144, 146, 153, 154, 167, 169, 170, 173, 177, 212, 219, 220, 223, 270, 270, 271, 271, 272, 275, 277, 277, 299, 311, 316, 327, 345, 346, 346, 347, 370, 379, 404, 404, 419, 431, 440, 455], "ζ = 1/2": [26, 26, 29, 29, 39, 39, 48, 48, 55, 55, 62, 62, 67, 67, 75, 75, 79, 79, 87, 87, 90, 90, 95, 95, 106, 106, 110, 110, 114, 114, 118, 118, 129, 129, 142, 142, 149, 149, 160, 160, 170, 170, 175, 175, 217, 217, 221, 221, 270, 270, 271, 271, 275, 275, 277, 277, 306, 306, 321, 321, 345, 345, 347, 347, 374, 374, 405, 405, 428, 428, 446, 446]}, "(ζ, ζ, 0)": {"ζ = 0": [0, 0, 0, 32, 32, 45, 45, 47, 55, 55, 62, 66, 69, 69, 71, 73, 73, 80, 80, 86, 99, 101, 101, 103, 103, 104, 105, 106, 106, 119, 120, 120, 130, 138, 138, 142, 149, 149, 155, 169, 169, 170, 170, 180, 209, 220, 220, 225, 269, 269, 271, 271, 272, 277, 277, 278, 296, 314, 314, 329, 346, 346, 347, 347, 369, 389, 389, 405, 427, 429, 429, 461], "ζ = 1/4*": [19, 21, 29, 34, 36, 41, 45, 47, 54, 59, 62, 64, 68, 69, 71, 72, 78, 79, 83, 88, 92, 94, 94, 100, 101, 105, 108, 109, 114, 115, 117, 120, 130, 133, 141, 142, 148, 152, 155, 166, 167, 171, 172, 175, 214, 219, 220, 223, 270, 270, 271, 272, 273, 275, 277, 278, 302, 310, 316, 323, 344, 346, 346, 347, 371, 377, 400, 404, 422, 435, 442, 456], "ζ = 1/2": [32, 32, 32, 32, 41, 41, 47, 47, 60, 60, 60, 60, 65, 65, 74, 74, 75, 75, 84, 84, 94, 94, 97, 97, 104, 104, 109, 109, 111, 111, 120, 120, 132, 132, 135, 135, 152, 152, 158, 158, 166, 166, 175, 175, 218, 218, 221, 221, 270, 270, 273, 273, 275, 275, 276, 276, 308, 308, 316, 316, 345, 345, 345, 345, 375, 375, 395, 395, 443, 443, 445, 445]}, "(ζ, ζ, ζ)": {"ζ = 0": [0, 0, 0, 32, 32, 45, 45, 47, 55, 55, 62, 66, 69, 69, 71, 73, 73, 80, 80, 86, 99, 101, 101, 103, 103, 104, 105, 106, 106, 119, 120, 120, 130, 138, 138, 142, 149, 149, 155, 169, 169, 170, 170, 180, 209, 220, 220, 225, 269, 269, 271, 271, 272, 277, 277, 278, 296, 314, 314, 329, 346, 346, 347, 347, 369, 389, 389, 405, 427, 429, 429, 461], "ζ = 1/4*": [22, 25, 30, 33, 37, 43, 44, 45, 56, 60, 61, 67, 67, 69, 71, 72, 74, 80, 84, 86, 93, 93, 94, 95, 102, 105, 110, 111, 112, 114, 116, 119, 130, 135, 138, 146, 146, 151, 154, 165, 168, 169, 171, 172, 216, 219, 220, 223, 269, 271, 271, 272, 273, 276, 277, 277, 304, 309, 315, 321, 343, 345, 346, 348, 373, 376, 397, 398, 429, 439, 443, 456], "ζ = 1/2": [33, 33, 33, 33, 38, 38, 38, 38, 67, 67, 67, 67, 69, 69, 69, 69, 74, 74, 74, 74, 94, 94, 94, 94, 109, 109, 109, 109, 116, 116, 116, 116, 135, 135, 135, 135, 154, 154, 154, 154, 165, 165, 165, 165, 221, 221, 221, 221, 270, 270, 270, 270, 277, 277, 277, 277, 311, 311, 311, 311, 345, 345, 345, 345, 381, 381, 381, 381, 451, 451, 451, 451]}}, "density_of_states": {"bin_width_cm-1": 25, "percent_of_modes": [1, 10, 11, 11, 11, 7, 10, 0, 6, 0, 7, 4, 5, 6, 1, 3, 1, 4, 1]}, "mean_frequency_cm-1": 184, "mean_frequency_by_element_cm-1": {"Sn": 109, "Cl": 107, "F": 259}, "debye_temperature_of_the_mean_frequency_K": 353, "widest_gap_cm-1": 44, "branch_groups": [{"branches": 32, "range_cm-1": [0, 121], "kinetic_energy_percent": {"Sn": 56, "Cl": 27, "F": 17}}, {"branches": 12, "range_cm-1": [129, 180], "kinetic_energy_percent": {"F": 51, "Cl": 24, "Sn": 24}}, {"branches": 4, "range_cm-1": [209, 225], "kinetic_energy_percent": {"F": 84, "Sn": 11}}, {"branches": 8, "range_cm-1": [269, 278], "kinetic_energy_percent": {"F": 83, "Sn": 16}}, {"branches": 4, "range_cm-1": [296, 329], "kinetic_energy_percent": {"F": 79, "Sn": 20}}, {"branches": 4, "range_cm-1": [343, 348], "kinetic_energy_percent": {"F": 95}}, {"branches": 4, "range_cm-1": [369, 406], "kinetic_energy_percent": {"F": 92}}, {"branches": 4, "range_cm-1": [418, 461], "kinetic_energy_percent": {"F": 90}}], "zero_point_energy_meV_per_atom": 34.2, "vibrational_free_energy_meV_per_atom": {"50 K": 33, "100 K": 28, "200 K": 6, "298 K": -26, "600 K": -166, "1000 K": -411}, "vibrational_entropy_J_per_K_mol_atoms": {"50 K": 6.0, "100 K": 14.3, "200 K": 26.9, "298 K": 35.6, "600 K": 52.3, "1000 K": 64.8}, "isochoric_heat_capacity_J_per_K_mol_atoms": {"50 K": 8.8, "100 K": 15.1, "200 K": 20.9, "298 K": 22.8, "600 K": 24.4, "1000 K": 24.7}, "isochoric_specific_heat_at_298_K_J_per_g_K": 0.416, "mean_on_site_force_constant_N_per_m": {"Sn": 140, "Cl": 29, "F": 90}, "rms_displacement_along_one_axis_at_298_K_Å": {"Sn": 0.153, "Cl": 0.184, "F": 0.154}, "rms_displacement_along_one_axis_at_0_K_Å": {"Sn": 0.047, "Cl": 0.073, "F": 0.07}}, "ground_state": {"method": "r²SCAN", "program": "dft", "energy_above_hull_meV_per_atom": 0, "magnetic_order": "none"}, "notes_on_the_results": {"notes": ["The zone's boundary is listed only where a wave doubles the cell. The softest mode there has 83% of its kinetic energy on Sn and 12% on F, and moves the atoms mostly across the wavevector. Sn moves furthest.", "The remaining notes are on the crystal's structure and ground state.", "The crystal's relaxation began in space group P2_12_12_1 with 24 atoms in the primitive cell, and ended within 0.03 Å of the higher symmetry of space group P2_13.", "Learned potentials relaxed some other structures of this formula and put them higher, and DFT didn't calculate them, so one may still be lower."]}, "run_times": {"this_property": ["r²SCAN single point, 13 runs (24 atoms, 16 k-points): 18 to 25 s each on 4 vCPUs (AMD EPYC), summing to 5.1 min.", "r²SCAN single point, 42 runs (48 atoms): from 12 s to 20 s (both of those: 8 k-points) on 16 vCPUs (AMD EPYC), summing to 11 min.", "r²SCAN DFPT permittivity and Born charges with their ground state (24 atoms, 3×3×3 k-mesh, further k-points of its own for the field's response): 25 s on 16 vCPUs (AMD EPYC).", "phonopy, phonon spectrum and thermal properties from given force constants (24 atoms): 4 s on 4 vCPUs (Intel Xeon).", "phonopy, phonon density of states from given force constants (24 atoms): 2 s on 4 vCPUs (Intel Xeon).", "phonopy, phonon dispersion from given force constants (24 atoms): 2 s on 4 vCPUs (Intel Xeon).", "Together these used 3.4 vCPU-hours."]}}